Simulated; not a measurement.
{"material": "amorphous SiO₂/largely crystalline HfO₂ with an oxide layer of 75% Dy and 25% Sm", "family": "dipole layers between amorphous silica and largely crystalline hafnia", "design": {"dopant": "Dy", "codopant": "Sm", "share": 25}, "added_cations_1e14_per_cm2": {"Dy": 5.44, "Sm": 1.81}, "method": "Learned potentials made this structure. NEP89 quenched the two films, and PET-MAD relaxed them, and then, with every mass set to 25 u, melted the middle of the stack at 5000 K, held it at 3200 K for 4.5 ps, cooled it to 1400 K in 9 ps and then to 100 K, and relaxed it. r²SCAN in our DFT code at 500 eV (PAW, Γ point, dipole correction) then relaxed it for up to 12 steps, towards 0.12 eV/Å. Atoms tagged 0 stayed where the potentials put them, and those tagged 2 moved as one body. The undoped stacks' and crystalline oxides' values were calculated beforehand in our DFT code, with the same PAW files. A threshold shift is the vacuum step of a blank, which is the same stack with a layer of HfO₂, less this stack's. The learned potential is poor for open 4f shells, so it melted Y in place of Dy, and only the DFT relaxation tells the two apart. There Dy is trivalent, with its 4f electrons held in the core, so their levels are left out of the gap. The learned potential is poor for open 4f shells, so it melted Y in place of Sm, and only the DFT relaxation tells the two apart. There Sm is trivalent, with its 4f electrons held in the core, so their levels are left out of the gap.", "check_against_measurements": "This method missed its check: for six elements, differences between mean shifts were 0.32 V off, where 0.25 was allowed and predicting no change gives 0.44. That supports a large change's direction, and not its size. The other quantities are unchecked. Measured with Dy alone, in other stacks: about −0.25 V from a 1 nm cap, of which an unknown share reached the interface (Van Elshocht et al., Journal of Vacuum Science and Technology B 27, 209, 2009). No measured shift was compared for Sm.", "limits": "There is no silicon channel, gate metal or fixed charge, and the layer was put at the interface by hand. The potentials have no explicit long-range electrostatics. PET-MAD's energies favour large dipoles more than r²SCAN's do, so it probably exaggerates differences between layers. The slab's free faces can set its gap. The melt's height is fixed by an assumed volume for each oxide, which the added thickness mostly repeats.", "note": "This is one small glass. Its step scatters from glass to glass by 0.6 to 1.2 V, depending on the layer, so only the mean of many is a prediction. A state's shares are as our DFT code divides it among the atoms, and another division would give other shares.", "caution": "Some of these results are doubtful; see the notes after them.", "zero_of_the_shifts": "The blank only adds HfO₂ to HfO₂, which should shift nothing, yet its vacuum step lies 0.26 ± 0.05 V from that of the stack with no layer, for an unknown cause. So the zero of these shifts is unsure by about that much, and those from the blank were mostly more negative than the measured ones.", "threshold_shift_of_all_cells_V": {"mean": -0.396, "standard_error": 0.062, "cells": 128, "mean_from_the_stack_with_no_layer": -0.131}, "r2SCAN": {"vacuum_step_hafnia_less_silica_eV": -0.355, "slab_gap_eV": 4.079, "highest_filled_state_shares": {"O": 0.95, "Si": 0.0, "Hf": 0.05, "Dy": 0.0, "Sm": 0.0}, "lowest_empty_state_shares": {"O": 0.61, "Si": 0.11, "Hf": 0.2, "Dy": 0.05, "Sm": 0.04}, "threshold_shift_V": -1.271, "largest_force_left_eV_per_angstrom": 0.116, "dopants": {"Dy": {"effective_coordination_number": 5.69, "oxygen_bond_angstrom": 2.289, "share_of_its_oxygens_on_Si": 0.33, "share_of_its_oxygens_on_Hf": 0.63}, "Sm": {"effective_coordination_number": 5.25, "oxygen_bond_angstrom": 2.301, "share_of_its_oxygens_on_Si": 0.75, "share_of_its_oxygens_on_Hf": 0.25}}, "Si_O_Si_bridges": 42, "oxygens_on_one_Si": 12, "O_O_bonds": 0}, "structure_from_the_learned_potentials": {"cell_angstrom": [10.5, 10.5, 29.0], "elements": "O Si O O O O O O O O O O O Si Si Si O O Si Si O O O O Si Si O Si Si O Si O Si O O O O Si O Si Si O O O Si O O O O O Si O O O O O O O Si O Si O Si O O Si Si Si Si O O O O Hf O O O Hf O O O Hf O O Hf O O Hf Hf O O Hf O O O O Hf O O O O Hf Hf O Hf O Hf Hf O Hf O O O Hf O O Hf O O Hf O O O Hf Hf O Hf O O O O Hf Hf O O Hf O O O O O Hf O O Dy O Dy O Dy O Dy Dy O O O O O O Sm Dy O Sm O O", "tags": "10011000111011110011001000001110011011000111110101101001111000011100110012112122211122112221111112212122222121121222112122112111221221122111222111111111111111111111", "positions_angstrom": [[7.698, 10.392, 11.715], [8.002, 7.991, 5.893], [7.133, 3.147, 7.264], [8.159, 6.365, 9.248], [0.71, 4.333, 9.539], [8.863, 3.274, 5.356], [6.727, 7.056, 5.506], [1.797, 2.548, 8.343], [9.659, 6.88, 12.152], [1.578, 3.436, 14.72], [1.124, 6.723, 10.328], [3.029, 1.208, 6.429], [5.311, 0.791, 12.351], [6.899, 1.102, 12.522], [8.636, 6.087, 13.139], [0.797, 7.03, 11.891], [7.755, 9.486, 5.231], [6.931, 1.698, 5.007], [4.299, 6.58, 10.756], [3.973, 8.167, 14.626], [6.109, 5.636, 7.639], [7.339, 0.576, 7.367], [9.462, 5.319, 14.286], [2.779, 5.827, 8.245], [5.842, 5.8, 6.052], [6.678, 1.872, 8.134], [9.803, 2.257, 7.812], [6.895, 0.259, 5.809], [4.427, 9.314, 9.561], [1.549, 6.035, 12.917], [7.145, 7.711, 15.296], [10.271, 7.116, 8.024], [10.006, 3.238, 6.493], [3.892, 9.155, 13.304], [5.254, 3.985, 12.078], [5.298, 10.439, 5.811], [5.738, 6.317, 10.118], [6.75, 3.966, 11.566], [10.113, 4.796, 6.939], [2.876, 5.554, 6.645], [8.895, 7.682, 8.682], [6.941, 4.124, 9.901], [7.406, 2.534, 11.975], [3.804, 7.856, 9.856], [7.466, 10.144, 10.086], [3.202, 5.288, 10.608], [8.03, 8.326, 7.478], [3.258, 8.95, 15.874], [1.516, 6.285, 6.06], [5.583, 8.216, 15.054], [3.902, 0.012, 12.383], [4.183, 9.732, 7.977], [7.211, 1.235, 9.592], [0.881, 2.665, 5.844], [4.234, 6.1, 5.921], [8.703, 9.042, 9.71], [0.9, 8.647, 12.093], [4.403, 6.729, 12.323], [1.891, 5.476, 9.602], [3.01, 3.944, 6.451], [10.464, 6.344, 6.6], [6.355, 4.455, 5.237], [4.367, 0.51, 7.014], [7.916, 7.464, 13.82], [0.154, 1.784, 10.283], [6.745, 5.572, 9.143], [2.219, 2.569, 6.763], [7.271, 3.165, 5.651], [0.374, 2.748, 9.07], [6.03, 9.397, 9.85], [9.401, 7.14, 5.594], [5.075, 1.674, 7.917], [9.174, 2.343, 15.514], [9.168, 10.131, 23.565], [4.138, 8.155, 20.388], [9.824, 10.387, 18.061], [5.668, 8.667, 22.172], [7.205, 3.53, 18.813], [2.168, 0.89, 21.985], [2.169, 3.416, 22.173], [7.418, 0.924, 23.941], [5.879, 9.745, 20.352], [2.646, 0.945, 12.715], [5.208, 7.392, 17.815], [7.417, 7.549, 22.461], [3.916, 6.175, 23.933], [8.477, 4.997, 18.644], [2.852, 2.626, 16.124], [2.168, 10.132, 23.566], [3.919, 8.983, 23.993], [9.166, 0.885, 21.982], [2.385, 0.971, 19.702], [1.043, 4.453, 19.464], [0.428, 7.3, 20.277], [2.061, 9.66, 18.851], [6.85, 7.811, 20.263], [5.926, 2.136, 15.448], [3.918, 0.925, 23.936], [2.168, 8.666, 22.174], [3.554, 6.559, 14.841], [5.669, 6.142, 21.98], [2.944, 4.051, 19.169], [3.918, 2.3, 22.466], [9.168, 3.41, 22.177], [5.668, 4.884, 23.562], [7.415, 3.735, 23.991], [3.916, 7.551, 22.463], [0.299, 1.715, 14.54], [7.417, 8.983, 23.988], [2.197, 7.755, 19.546], [3.672, 2.481, 20.335], [0.419, 3.732, 23.991], [5.509, 4.676, 18.911], [5.669, 10.134, 23.565], [9.17, 8.662, 22.173], [0.415, 6.173, 23.941], [8.595, 0.527, 16.636], [2.428, 2.192, 18.131], [9.171, 6.134, 21.98], [9.12, 1.023, 19.701], [2.162, 6.139, 21.983], [3.918, 3.734, 23.991], [10.467, 5.217, 16.893], [10.391, 5.82, 18.81], [0.417, 7.545, 22.467], [3.339, 6.002, 19.506], [5.37, 6.621, 19.626], [8.585, 2.158, 18.072], [0.418, 8.982, 23.993], [7.417, 6.176, 23.933], [4.631, 10.487, 19.047], [2.168, 4.883, 23.564], [7.417, 2.298, 22.467], [7.567, 2.395, 20.375], [6.618, 3.586, 16.73], [0.418, 2.297, 22.465], [5.668, 3.417, 22.171], [6.604, 0.789, 16.796], [1.284, 7.229, 17.832], [0.53, 1.61, 20.224], [5.67, 0.891, 21.984], [9.168, 4.882, 23.565], [0.416, 0.922, 23.937], [4.285, 1.187, 15.935], [8.669, 4.447, 16.135], [7.109, 6.204, 15.904], [9.726, 9.068, 13.625], [3.606, 10.194, 10.724], [5.041, 5.449, 16.559], [10.362, 0.638, 12.927], [1.08, 9.39, 16.676], [5.044, 9.708, 17.035], [4.51, 3.652, 14.996], [1.602, 1.028, 15.853], [3.157, 4.422, 17.174], [7.084, 1.118, 14.126], [9.962, 10.395, 15.321], [0.467, 7.982, 15.03], [3.607, 4.88, 13.089], [1.143, 5.992, 15.223], [7.586, 10.28, 19.695], [1.173, 0.232, 11.302], [7.633, 5.139, 12.325], [7.816, 8.948, 16.062]]}, "structure_after_r2SCAN": {"cell_angstrom": [10.5, 10.5, 29.0], "elements": "O Si O O O O O O O O O O O Si Si Si O O Si Si O O O O Si Si O Si Si O Si O Si O O O O Si O Si Si O O O Si O O O O O Si O O O O O O O Si O Si O Si O O Si Si Si Si O O O O Hf O O O Hf O O O Hf O O Hf O O Hf Hf O O Hf O O O O Hf O O O O Hf Hf O Hf O Hf Hf O Hf O O O Hf O O Hf O O Hf O O O Hf Hf O Hf O O O O Hf Hf O O Hf O O O O O Hf O O Dy O Dy O Dy O Dy Dy O O O O O O Sm Dy O Sm O O", "tags": "10011000111011110011001000001110011011000111110101101001111000011100110012112122211122112221111112212122222121121222112122112111221221122111222111111111111111111111", "positions_angstrom": [[7.68, 10.384, 11.713], [8.002, 7.991, 5.893], [7.133, 3.147, 7.264], [8.148, 6.361, 9.219], [0.727, 4.394, 9.508], [8.863, 3.274, 5.356], [6.727, 7.056, 5.506], [1.797, 2.548, 8.343], [9.568, 6.705, 11.797], [1.65, 3.591, 14.477], [1.17, 6.827, 10.253], [3.029, 1.208, 6.429], [5.309, 0.825, 12.422], [6.908, 1.12, 12.503], [8.562, 6.12, 12.911], [0.667, 7.082, 11.785], [7.755, 9.486, 5.231], [6.931, 1.698, 5.007], [4.31, 6.614, 10.776], [3.928, 8.28, 14.482], [6.109, 5.636, 7.639], [7.339, 0.576, 7.367], [9.422, 5.514, 14.131], [2.779, 5.827, 8.245], [5.842, 5.8, 6.052], [6.678, 1.872, 8.134], [9.803, 2.257, 7.812], [6.895, 0.259, 5.809], [4.459, 9.336, 9.552], [1.468, 6.187, 12.856], [7.098, 7.823, 14.95], [10.271, 7.116, 8.024], [10.006, 3.238, 6.493], [3.765, 9.206, 13.128], [5.165, 3.893, 11.958], [5.298, 10.439, 5.811], [5.729, 6.328, 10.102], [6.67, 3.925, 11.491], [10.113, 4.796, 6.939], [2.876, 5.554, 6.645], [8.895, 7.682, 8.682], [6.889, 4.1, 9.833], [7.384, 2.523, 11.89], [3.816, 7.9, 9.89], [7.478, 10.144, 10.078], [3.195, 5.341, 10.6], [8.03, 8.326, 7.478], [3.221, 9.122, 15.699], [1.516, 6.285, 6.06], [5.548, 8.397, 14.846], [3.874, 0.107, 12.302], [4.183, 9.732, 7.977], [7.215, 1.227, 9.581], [0.881, 2.665, 5.844], [4.234, 6.1, 5.921], [8.722, 9.058, 9.691], [0.628, 8.685, 12.021], [4.442, 6.734, 12.339], [1.897, 5.538, 9.595], [3.01, 3.944, 6.451], [10.464, 6.344, 6.6], [6.355, 4.455, 5.237], [4.367, 0.51, 7.014], [7.79, 7.511, 13.447], [0.055, 1.923, 10.298], [6.733, 5.576, 9.137], [2.219, 2.569, 6.763], [7.271, 3.165, 5.651], [0.365, 2.816, 9.058], [6.061, 9.38, 9.816], [9.401, 7.14, 5.594], [5.075, 1.674, 7.917], [9.254, 2.574, 15.297], [9.148, 10.394, 23.341], [4.108, 8.381, 20.17], [9.761, 10.616, 17.863], [5.648, 8.93, 21.948], [7.184, 3.779, 18.604], [2.148, 1.153, 21.761], [2.149, 3.678, 21.949], [7.399, 1.187, 23.717], [5.853, 10.021, 20.159], [2.623, 1.06, 12.591], [5.166, 7.639, 17.611], [7.398, 7.812, 22.238], [3.897, 6.438, 23.709], [8.411, 5.276, 18.445], [2.828, 2.818, 15.981], [2.149, 10.395, 23.342], [3.9, 9.246, 23.769], [9.146, 1.148, 21.758], [2.383, 1.183, 19.507], [0.947, 4.721, 19.297], [0.397, 7.576, 20.05], [2.066, 9.868, 18.622], [6.824, 8.078, 20.036], [5.885, 2.236, 15.335], [3.899, 1.188, 23.712], [2.149, 8.928, 21.95], [3.505, 6.698, 14.791], [5.649, 6.404, 21.756], [2.828, 4.286, 18.98], [3.898, 2.563, 22.242], [9.148, 3.673, 21.953], [5.649, 5.147, 23.338], [7.395, 3.998, 23.768], [3.897, 7.814, 22.239], [0.353, 1.875, 14.322], [7.397, 9.246, 23.764], [2.182, 7.958, 19.316], [3.636, 2.738, 20.115], [0.4, 3.995, 23.768], [5.513, 4.948, 18.645], [5.649, 10.396, 23.341], [9.15, 8.925, 21.95], [0.396, 6.436, 23.718], [8.607, 0.83, 16.414], [2.342, 2.423, 17.959], [9.152, 6.397, 21.757], [9.105, 1.283, 19.487], [2.143, 6.402, 21.759], [3.899, 3.997, 23.767], [10.42, 5.401, 16.744], [10.309, 6.089, 18.624], [0.398, 7.808, 22.243], [3.332, 6.21, 19.285], [5.358, 6.865, 19.422], [8.58, 2.427, 17.838], [0.399, 9.244, 23.769], [7.398, 6.439, 23.709], [4.551, 10.767, 18.906], [2.148, 5.146, 23.341], [7.397, 2.56, 22.243], [7.57, 2.669, 20.158], [6.594, 3.712, 16.544], [0.399, 2.56, 22.242], [5.648, 3.68, 21.947], [6.602, 0.834, 16.637], [1.262, 7.426, 17.611], [0.511, 1.833, 20.006], [5.651, 1.154, 21.76], [9.149, 5.145, 23.341], [0.396, 1.185, 23.713], [4.252, 1.351, 15.901], [8.649, 4.626, 15.938], [7.041, 6.358, 15.648], [9.54, 9.239, 13.631], [3.671, 10.303, 10.643], [5.012, 5.623, 16.406], [10.317, 0.731, 12.794], [1.06, 9.617, 16.506], [4.92, 9.879, 16.909], [4.499, 3.757, 14.903], [1.633, 1.214, 15.669], [3.072, 4.649, 16.988], [7.161, 1.2, 14.094], [10.009, 10.636, 15.191], [0.421, 8.19, 14.918], [3.462, 4.824, 13.037], [1.15, 6.252, 15.166], [7.54, 10.572, 19.517], [1.117, 0.22, 11.14], [7.521, 5.091, 12.261], [7.983, 9.044, 15.49]]}, "notes_on_the_results": {"known_limit": "Where our DFT code holds a lanthanide's 4f shell in the core, it uses pslibrary's PAW files with an added f projector. That projector was set by agreement with VASP, so a repeat in VASP isn't wholly independent. "}, "run_times": ["melt and quench of 2 cells with the learned potential PET-MAD, 64 runs (164 atoms): 2,102 to 5,793 s each on 4 vCPUs (AMD EPYC, Intel Xeon).", "r²SCAN relaxation in our DFT code, 128 runs (164 atoms): 162 to 1,256 s each on 16 vCPUs (AMD EPYC, Intel Xeon).", "HSE06 single point in our DFT code, 4 runs (164 atoms): 432 to 1,277 s each on 16 vCPUs (AMD EPYC, Intel Xeon)."]}